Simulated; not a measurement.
{"formula": "Rb3Ge2TaO8", "space_group": "P-3m1", "property": "relaxed structure and formation energy", "method": {"name": "r²SCAN", "program": "dft", "known_error": "On oxides and halides in our tests, it missed measured formation enthalpies by 0.07 eV per atom and volumes by 1% on average. Its competing phases and elements may have used any of our builds. Put on one zero, their energies agreed within 0.13 meV per atom in nine of ten, but about one magnetic run in fifty ended in another state."}, "notes": ["A learned potential took the relaxation's first steps, and DFT finished it. No distortion of lower symmetry was looked for, except any that an order of spins or orbitals brings, so the crystal may be unstable against one.", "The values with spin–orbit coupling rest on a further run, with no atom moved. All the others leave it out.", "The hull is built from a list of measured and predicted phases of these elements, in the same method. Most of those were relaxed by a learned potential and then loosely by DFT, which in a few left the potential's cell as it was.", "In our tests the cohesive energies of 22 transition metals missed by 0.4 eV per atom on average, and a compound carries its elements' errors in proportion.", "A label such as Rb1 counts that element's sites, in the structure's order.", "The formation energy is relative to bcc Rb, diamond Ge, bcc Ta and O₂ molecules.", "Our list of phases has no other structure of this formula, so none was compared.", "In a wide-gap oxide of Ti, V, Nb, Ta, Mo or W, the gap in r²SCAN is typically 0 to 15% below the measured edge of absorption, by our tests."], "structure": {"cell": {"a": 5.645, "c": 8.358}, "sites": [["Rb", "1a", 0, 0, 0], ["Rb", "2d", "1/3", "2/3", 0.2324], ["Ge", "2d", "1/3", "2/3", 0.7117], ["Ta", "1b", 0, 0, 0.5], ["O", "2d", "1/3", "2/3", 0.9144], ["O", "6i", 0.1642, 0.8358, 0.6373]], "relaxed_in": "r²SCAN", "before_relaxation": {"source": "a calculated one from the Alexandria database", "space_group": "P-3m1", "cell": {"a": 5.711, "c": 8.5}, "sites": [["Rb", "1a", 0, 0, 0], ["Rb", "2d", "1/3", "2/3", 0.2284], ["Ge", "2d", "1/3", "2/3", 0.7098], ["Ta", "1b", 0, 0, 0.5], ["O", "2d", "1/3", "2/3", 0.9113], ["O", "6i", 0.1638, 0.8362, 0.6366]]}}, "values": {"formation_energy_eV_per_atom": -2.222, "energy_above_hull_meV_per_atom": 30, "cohesive_energy_eV_per_atom": 5.13, "band_gap_eV": 3.81, "gap_is_direct": false, "least_direct_gap_eV": 3.93, "density_g_per_cm3": 5.12, "volume_Å3_per_atom": 16.47, "magnetic_order": "none", "formation_energy_with_spin_orbit_eV_per_atom": -2.221, "band_gap_with_spin_orbit_eV": 3.77, "least_direct_gap_with_spin_orbit_eV": 3.87, "dimensions_of_bonding": 3, "is_polar": false, "nearest_neighbours_Å": {"Ge–O": 1.69, "Ta–O": 1.97, "Rb–O": 2.66}, "neighbours": {"Rb1": "12 O (6 at 3.34 and 6 at 3.43 Å)", "Rb2": "7 O (1 at 2.66 and 6 at 3.03 Å) [3 more O at 3.48 Å]", "Ge": "4 O (1 at 1.69 and 3 at 1.77 Å) [GeO₄ tetrahedron]", "Ta": "6 O at 1.97 Å [TaO₆ octahedron]", "O1": "1 Ge at 1.69 Å and 4 Rb (1 at 2.66 and 3 at 3.34 Å)", "O2": "1 Ge at 1.77 Å, 1 Ta at 1.97 Å (Ge–O–Ta 165°) and 3 Rb (2 at 3.03 and 1 at 3.43 Å)"}, "shortest_distances_of_other_pairs_Å": {"Rb–Ge": 3.29, "Ge–Ta": 3.71, "Rb–Rb": 3.79, "Rb–Ta": 3.95}, "lowest_mixture_of_other_formulas": [{"formula": "RbGeTaO5", "space_group": "Pna2_1", "share_of_atoms": 0.571, "formation_energy_eV_per_atom": -2.521, "structure_is_by_analogy": true}, {"formula": "Rb2GeO3", "space_group": "P2_1/c", "share_of_atoms": 0.429, "formation_energy_eV_per_atom": -1.893, "structure_is_from": "the Materials Project"}], "energy_above_that_mixture_meV_per_atom": 30}, "notes_on_the_results": {"notes": ["Through its 4 O, Ge shares corners with 3 Ta. Through its 6 O, Ta shares corners with 6 Ge. That count leaves out Rb.", "No moments survive from a start with parallel spins.", "The band gap is indirect, from K to Γ. The least direct gap lies at A."]}, "run_times": {"relaxation_and_ground_state": ["The learned potential PET-MAD, first guess at the structure, which DFT may not use (14 atoms): 14 s on 4 vCPUs (AMD EPYC).", "r²SCAN single point, 3 runs (14 atoms): from 9 s (36 k-points) to 21 s (240 k-points) on 4 vCPUs (Intel Xeon), summing to 47 s.", "r²SCAN relaxation (14 atoms, 48 k-points, 6 steps): 18 s on 4 vCPUs (Intel Xeon).", "r²SCAN single point with band energies, 2 runs (14 atoms, 48 k-points): 13 s (bands at 12 k-points) and 20 s (bands at 39 k-points) on 4 vCPUs (Intel Xeon).", "r²SCAN+SOC single point with band energies (14 atoms, 36 k-points, bands at 10 k-points): 10 s on 16 vCPUs (Intel Xeon).", "Together these used 10 vCPU-minutes."]}}